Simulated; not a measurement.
{"formula": "K4UO2(PO4)2", "space_group": "P4_2/nmc", "property": "lattice thermal conductivity", "of": {"temperature_K": 600}, "method": {"name": "the phonons' Boltzmann equation with three-phonon, four-phonon and isotope scattering, and wave-like tunnelling between branches, on forces from r²SCAN", "program": "The DFT code, phono3py 4.13 and FourPhonon 1.3, with our own scripts for the force constants", "known_error": "In our tests near 300 K, some in PBEsol, crystals that were too anharmonic for this method or had imaginary modes came out at 0.3 to 4 times the measured value."}, "notes": ["The crystal is taken as perfectly ordered, and any mixing of its elements on one kind of site, as in a solid solution, would usually lower the conductivity, and greatly if their masses differ widely.", "An element's sites are numbered in the order in which the structure lists them.", "Wavevectors q are in the reciprocal axes of the conventional cell.", "The vibrations are calculated without spin–orbit coupling, which can shift them with such heavy atoms.", "The remaining notes are on the crystal's structure and ground state.", "Where empty 5f levels set the gap, that in r²SCAN can be far narrower than a hybrid functional's, and we haven't tested it against measurement.", "With spin–orbit coupling a gap in r²SCAN is usually too narrow, so it needn't be nearer the real one than the gap without."], "caution": "Some of these results are doubtful; see the notes after them.", "values": {"conductivity_W_per_m_K": null}, "structure": {"origin_choice": 2, "cell": {"a": 6.901, "c": 11.843}, "sites": [["K", "8g", 0.25, 0.0024, 0.5784], ["U", "2a", 0.75, 0.25, 0.75], ["P", "4d", 0.25, 0.25, 0.331], ["O", "4c", 0.75, 0.25, 0.5961], ["O", "8g", 0.25, 0.0664, 0.902], ["O", "8g", 0.25, 0.075, 0.2457]], "relaxed_in": "r²SCAN", "starting_structure": "a calculated one from the Materials Project"}, "ground_state": {"method": "r²SCAN", "program": "dft", "energy_above_hull_meV_per_atom": 0, "magnetic_order": "none"}, "notes_on_the_results": {"notes": ["The conductivity isn't settled, since at 600 K the calculated widths of its phonons are on average 35.7% of their frequencies, counting none as over 100%, and we trust this perturbation theory only up to 8%. Without four-phonon scattering, whose calculated rates are unsure once they are so high, the mean width would be 9.6%. The fitted force constants give no imaginary phonon.", "The solution itself came to 0.63 W/(m K), as a mean over directions. That and the figures below may be far off, and count as no values. In our tests, crystals that were too anharmonic mostly came out at 0.4 to 0.9 times their measured conductivities, but CuI at 4 times. The force constants were fitted to the forces in 44 randomly displaced supercells, with Born charges found by perturbation theory with r²SCAN.", "By direction, the solution came to 0.66 W/(m K) in the plane of a and b, and 0.57 along c.", "The heat capacity is 2.25 MJ/(m³ K). In displacements as large as classical thermal motion's, the cubic forces are 22% of the harmonic ones. The strongest bonds set that figure, which says little of a loosely held atom. Over all the modes, most of which carry little heat, the phonons' widths are on average 35.7% of their frequencies, and would be 9.6% without four-phonon scattering. Four-phonon collisions make 53% of the scattering of those that carry the heat.", "Half of the heat is carried by phonons below 52 cm⁻¹, and nine tenths below 527, in a spectrum that reaches 1140 and whose widest gap runs from 618 to 758. Half is carried by free paths of over 0.90 nm, in modes that hold 0.98% of the heat capacity. Half is carried by phonons that are faster than 2.3 km/s, and half by those that live longer than 0.40 ps. These medians follow whichever modes still carry the heat, so more scattering can raise them.", "By frequency, in steps of 100 cm⁻¹ from zero, the shares of the heat are 65, 7, 4, 13, 1, 2, 1, 1 and 2%, with 5% above 900. By branch, counted from the lowest at each wavevector, the first 6 carry 16, 25, 4, 8, 3 and 1%, and the other 96 together 42%.", "These are the 8 modes with the largest shares of the heat on this mesh of 147 wavevectors, each with its number of equivalent wavevectors, its frequency, speed and lifetime, and their joint share: branch 2 at q = (1/7, 0, 1/3), ×8, 34 cm⁻¹, 2.8 km/s, 1.6 ps, 5.9%; branch 2 at q = (1/7, 0, 0), ×4, 17 cm⁻¹, 2.5 km/s, 4.0 ps, 5.4%; branch 4 at q = (1/7, 0, 0), ×4, 40 cm⁻¹, 5.3 km/s, 0.80 ps, 5.0%; branch 2 at q = (1/7, 1/7, 0), ×4, 36 cm⁻¹, 3.2 km/s, 2.2 ps, 4.5%; branch 1 at q = (1/7, 0, 0), ×4, 13 cm⁻¹, 1.9 km/s, 4.1 ps, 3.0%; branch 3 at q = (0, 0, 1/3), ×2, 41 cm⁻¹, 4.1 km/s, 0.97 ps, 2.7%; branch 1 at q = (0, 0, 1/3), ×2, 23 cm⁻¹, 2.3 km/s, 2.6 ps, 2.3%; branch 2 at q = (0, 0, 1/3), ×2, 23 cm⁻¹, 2.3 km/s, 2.6 ps, 2.3%. The modes nearest Γ also stand for the longer waves that the mesh misses, so their shares, and those of the lowest frequencies, depend on the mesh. The four-phonon rates are sampled at random, so the lifetime and share of a mode that is scattered mostly that way can be far off.", "It would be 48% higher without four-phonon scattering, the same with one isotope of each element, and the same by relaxation times. Tunnelling between modes gives 77% of it, or 0.48 W/(m K), which is left out of the shares of the heat above. Our own correction for the longest sound waves, which phono3py's mesh samples poorly, gives 3% of the conductivity. In grains of 100 nm, whose walls scatter every phonon, it is 0.62 W/(m K), or 98% as much. That includes 0.48 W/(m K) of tunnelling, which was calculated again with the walls' scattering added to the modes' widths. Of the heat in those grains, tunnelling aside, half is carried below 54 cm⁻¹ and nine tenths below 528, and the lowest three branches carry 45%. With tunnelling, the conductivity within such a grain is 0.65 W/(m K) along a, 0.65 along b and 0.57 along c. Tunnelling isn't calculated again for the mean values without four-phonon scattering and with one isotope of each element, but is held at 0.48 W/(m K).", "By the fitted force constants, the lowest optical mode at Γ is 36 cm⁻¹, moving the atoms mostly perpendicular to c, with 64% of its kinetic energy on K and 36% on O (19% on O3 and 17% on O2); and the lowest mode of the waves that double the cell, at Z, is 33 cm⁻¹, moving the atoms mostly perpendicular to c, with 46% of its kinetic energy on U, 25% on O (10% on O3) and 21% on K. Under 40 cm⁻¹ the fit can be off by tens of cm⁻¹, and can hide a weak instability. A mode can be low because its atoms are heavy, so these shares needn't show which atom is held most loosely.", "At 600 K its phonons are strongly damped. Heat then also shifts their frequencies, which is left out, and can change the value by a third or more. The widths and the four-phonon share may be too high, and the conductivity too low, since the crystal has stiff bonds, with phonons up to 1140 cm⁻¹, and where such bonds swing, as in a molecular ion, this method can overstate four-phonon scattering.", "A separate calculation of its harmonic spectrum, by frozen waves, found no imaginary mode at its own wavevectors."]}, "run_times": {"this_property": ["Drawing of randomly displaced supercells: 2 s on 4 vCPUs (AMD EPYC).", "r²SCAN single point, 48 runs: from 12 s (102 atoms, 2 k-points) to 73 s (170 atoms, 6 k-points) on 16 vCPUs (AMD EPYC), summing to 19 min.", "r²SCAN DFPT permittivity and Born charges with their ground state (34 atoms, 36 k-points, 144-point k-mesh for the field's response in a reduced basis): 4.8 min on 16 vCPUs (AMD EPYC).", "phono3py and FourPhonon, phonon Boltzmann transport with three-phonon scattering and randomly sampled four-phonon processes, after a fit of force constants to given forces (34 atoms, 147 three-phonon q-points): 5.9 min on 16 vCPUs (AMD EPYC).", "Together these used 8.0 vCPU-hours."]}}